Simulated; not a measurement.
{"formula": "Ba2Mg15In2", "space_group": "R-3m", "property": "electric field gradients and quadrupole couplings", "method": {"name": "r²SCAN", "program": "dft", "known_error": "In our tests on 74 crystals, 83 quadrupole couplings of various elements lay typically 10% from the measured ones, and within 25% four times in five, though small ones can be far off."}, "notes": ["The gradients are for atoms at rest. Vzz is the tensor's principal value of largest size. A coupling is the size of eQVzz/h, for the isotope's tabulated quadrupole moment Q (Stone, IAEA, INDC(NDS)-0833, 2021). A site's number counts its element's sites in the structure's order.", "Spin–orbit coupling is left out, which can move the gradients at and beside In. In our tests it moved some heavy elements' by next to nothing, and Bi's in Bi₂Se₃ by over half."], "caution": "Some of these results are doubtful; see the notes after them.", "structure": {"cell": {"a": 10.566, "c": 15.468}, "sites": [["Ba", "6c", 0, 0, 0.3338], ["Mg", "9d", 0.5, 0, 0.5], ["Mg", "18f", 0.2932, 0, 0], ["Mg", "18h", 0.1669, 0.8331, 0.4892], ["In", "6c", 0, 0, 0.0981]], "relaxed_in": "r²SCAN", "starting_structure": "a calculated one from the Alexandria database"}, "values": {"sites": {"Ba": {"Vzz_1e21_V_per_m2": 0.07, "asymmetry": 0.0, "isotope": "137Ba", "quadrupole_coupling_size_MHz": 0.388, "highest_NQR_line_MHz": 0.194}, "Mg1": {"Vzz_1e21_V_per_m2": -0.62, "asymmetry": 0.92, "isotope": "25Mg", "quadrupole_coupling_size_MHz": 3.01, "highest_NQR_line_MHz": 0.806}, "Mg2": {"Vzz_1e21_V_per_m2": 1.14, "asymmetry": 0.49, "isotope": "25Mg", "quadrupole_coupling_size_MHz": 5.48, "highest_NQR_line_MHz": 1.58}, "Mg3": {"Vzz_1e21_V_per_m2": 0.69, "asymmetry": 1.0, "isotope": "25Mg", "quadrupole_coupling_size_MHz": 3.32, "highest_NQR_line_MHz": 0.88}, "In": {"Vzz_1e21_V_per_m2": -2.47, "asymmetry": 0.0, "Vzz_axis": "along c (towards a neighbouring In)", "isotope": "115In", "quadrupole_coupling_size_MHz": 46.2, "highest_NQR_line_MHz": 7.7}}}, "ground_state": {"method": "r²SCAN", "program": "dft", "energy_above_hull_meV_per_atom": 18, "magnetic_order": "none"}, "notes_on_the_results": {"notes": ["By Löwdin's projections, In's p orbital along the axis of Vzz holds 0.96 electrons, and the two across it 1.19 each on average. These counts move charge from anions to cations, so they compare only between sites with like neighbours, and to about 0.03 electron. In our tests such counts followed large changes of a gradient, but not always those of about 10%.", "At Ba, Mg1, Mg2 and Mg3, a coarser mesh of k-points may change the gradient by up to a quarter, or by 0.04 × 10²¹ V/m² where it is small.", "Where the asymmetry is near 1, Vzz's sign and axis say little."]}, "run_times": {"this_property": ["r²SCAN single point with electric field gradients, 2 runs (19 atoms): 11 s (200 k-points) and 24 s (500 k-points) on 16 vCPUs (AMD EPYC).", "r²SCAN single point (19 atoms, 200 k-points): 19 s on 16 vCPUs (AMD EPYC).", "Together these used 14 vCPU-minutes."]}}